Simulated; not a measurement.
{"formula": "CuInS2", "space_group": "I-42d", "property": "the optical frequencies, with the atoms that move in each", "method": {"name": "lattice dynamics at Γ, starting from the crystal as relaxed in optB88-vdW", "program": "VASP 6.6.1", "run_in": "optB88-vdW", "as_run": ["VASP calculated the vibrations at Γ from displacements in optB88-vdW, for the relaxed crystal."], "in_general": "The harmonic frequencies at the zone centre of the primitive cell are calculated in the ground state's own method and magnetic order, for a metal or an insulator. They leave out the longitudinal shift, anharmonicity and the rest of the zone, so they can't show that a crystal is stable. Against 15 or more crystals' measurements, r²SCAN's and HSE06's highest frequency was typically 2 or 3% off, more if soft. Our DFT code gives the force constants, or VASP the forces on displaced atoms, from which our own scripts take them. The scripts impose the crystal's symmetry and the acoustic sum rule, and find the modes."}, "notes": ["VASP calculated the vibrations at Γ from displacements in optB88-vdW, for the relaxed crystal."], "structure": {"cell": {"a": 5.572, "c": 11.234}, "sites": [["Cu", "4a", 0, 0, 0], ["In", "4b", 0, 0, 0.5], ["S", "8d", 0.2203, 0.25, 0.125]], "relaxed_in": "optB88-vdW", "starting_structure": "a measured one from the Crystallography Open Database"}, "values": {"lowest_optical_vibration_at_Γ_in_cm⁻¹": 66, "highest_vibration_at_Γ_without_the_longitudinal_shift_in_cm⁻¹": 304}, "notes_on_the_results": {"notes": ["Optical vibrations at Γ in cm⁻¹, each with the element that has the largest share of its kinetic energy: 66 (×2, 60% Cu), 73 (53% Cu), 82 (×2, 59% In), 87 (46% Cu), 134 (×2, 68% Cu), 151 (52% Cu), 224 (73% S), 233 (×2, 77% S), 268 (100% S), 270 (100% S), 279 (×2, 82% S), 293 (×2, 86% S), 294 (100% S), 302 (89% S), 304 (87% S).", "Each element's frequency in cm⁻¹, if one of its atoms moved in every primitive cell, all in step, with the other atoms held, as a root mean square over sites and directions: Cu 118, In 140 and S 257. The root mean square of all the frequencies at Γ, with the three acoustic ones as zero, is 204 cm⁻¹."]}, "run_times": {"this_calculation": ["VASP, optB88-vdW forces in one displaced cell for Γ phonons, 7 runs (8 atoms, 600 k-points): 5.5 to 9.2 min each on 16 vCPUs, summing to 48 min."]}}